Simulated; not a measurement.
{"formula": "LaMgZn2", "space_group": "Fm-3m", "property": "surface energy and work function", "of": {"face": "(1 1 1)", "terminations": ["Mg, with Zn at 1.02 Å beneath it as cut", "Zn, with La at 1.02 Å beneath it as cut"]}, "method": {"name": "r²SCAN on a slab", "program": "dft", "known_error": "In our r²SCAN tests, work functions were 0.2 eV too low on average and up to 0.7 (37 faces of 16 crystals), and five elements' mean surface energies within 21% of measurement; compounds' are untested."}, "notes": ["The surface stress is rough: in our test on one face of a metal, it went from 0.8 to 1.9 N/m with the mesh and the thickness.", "The cut breaks 18.5 Mg–Zn (3.06 Å), 13.9 La–Mg (3.53 Å) and 9.3 La–Zn (3.06 Å) bonds per nm², for the two new faces together.", "The slab's two sides differ, so its energy and stress are their means, and any pair of numbers is in the order of the terminations.", "The slab is bare and stoichiometric. A learned potential (PET-OMat) chose its cut and starting positions, from which r²SCAN relaxed it, with its middle held. A reconstruction may have been missed, and no other thickness was tried."], "structure": {"cell": {"a": 7.062}, "sites": [["La", "4a", 0, 0, 0], ["Mg", "4b", 0.5, 0.5, 0.5], ["Zn", "8c", 0.25, 0.25, 0.25]], "relaxed_in": "r²SCAN", "starting_structure": "a calculated one from the Alexandria database", "slab": {"atoms": 16, "thickness_A": 16.3, "surface_cell": {"a": 4.99, "b": 4.99, "gamma": 120.0}}}, "values": {"mean_surface_energy_J_per_m2": 1.09, "work_function_eV": [3.65, 3.85], "mean_tensile_surface_stress_averaged_over_directions_N_per_m": 0.5, "outer_atoms_move_out_from_slab_middle_A": [{"Mg": -0.2}, {"Zn": -0.32}]}, "ground_state": {"method": "r²SCAN", "program": "dft", "energy_above_hull_meV_per_atom": 0, "magnetic_order": "none"}, "notes_on_the_results": {"notes": ["Another cut of this face gives 1.07 J/m², as the mean of its two sides.", "Another cut of this face gives 1.12 J/m²."]}, "run_times": {"this_property": ["The learned potential PET-OMat, first guess at the structure, which DFT may not use (4 atoms): 9 s on 4 vCPUs (AMD EPYC).", "The learned potential PET-OMat, screening and relaxations of candidate slabs, 3 runs (at most 112 atoms): from 28 s (1 face) to 87 s (8 faces) on 16 vCPUs, summing to 2.5 min.", "r²SCAN relaxation in a fixed cell, 6 runs (cell with vacuum): from 16 s (16 atoms, 64 k-points, 4 steps) to 80 s (32 atoms, 32 k-points, 5 steps) on 16 vCPUs (AMD EPYC), summing to 4.1 min.", "r²SCAN single point, 7 runs: from 14 s (16 atoms, 121 k-points, cell with vacuum) to 82 s (32 atoms, 77 k-points, cell with vacuum) on 16 vCPUs, summing to 4.5 min.", "r²SCAN single point, 4 runs: from 19 s (4 atoms, 2,299 k-points) to 43 s (16 atoms, 121 k-points, cell with vacuum) on 4 vCPUs, summing to 1.9 min.", "Together these used 3.1 vCPU-hours.", "These runs were for 6 cuts of its faces together."]}}